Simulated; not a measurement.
{"formula": "C16H19ClFN", "space_group": "P-1", "property": "electric field gradients and quadrupole couplings", "method": {"name": "r²SCAN+rVV10", "program": "dft", "known_error": "In our tests on 74 crystals, 83 quadrupole couplings of various elements lay typically 10% from the measured ones, and within 25% four times in five, though small ones can be far off."}, "notes": ["The gradients are for atoms at rest. Vzz is the tensor's principal value of largest size. A coupling is the size of eQVzz/h, for the isotope's tabulated quadrupole moment Q (Stone, IAEA, INDC(NDS)-0833, 2021). A site's number counts its element's sites in the structure's order.", "Our tests had no ²H, and no ¹⁴N in a molecule. Where water or a CH₃, NH₃ or NH₄ group turns, a measured coupling is an average, and can be far smaller.", "The remaining notes are on the crystal's structure and ground state.", "In a crystal of molecules, the gap in r²SCAN+rVV10 was typically 35 to 45% narrower than by G₀W₀ in our tests."], "values": {"sites": {"C1": {"Vzz_1e21_V_per_m2": 3.03, "asymmetry": 0.16}, "C2": {"Vzz_1e21_V_per_m2": 3.08, "asymmetry": 0.08}, "C3": {"Vzz_1e21_V_per_m2": 2.76, "asymmetry": 0.24}, "C4": {"Vzz_1e21_V_per_m2": 3.07, "asymmetry": 0.11}, "C5": {"Vzz_1e21_V_per_m2": 3.97, "asymmetry": 0.36}, "C6": {"Vzz_1e21_V_per_m2": 2.36, "asymmetry": 0.59}, "C7": {"Vzz_1e21_V_per_m2": 2.99, "asymmetry": 0.16}, "C8": {"Vzz_1e21_V_per_m2": 3.72, "asymmetry": 0.29}, "C9": {"Vzz_1e21_V_per_m2": 3.84, "asymmetry": 0.24}, "C10": {"Vzz_1e21_V_per_m2": 2.4, "asymmetry": 0.62}, "C11": {"Vzz_1e21_V_per_m2": 3.08, "asymmetry": 0.09}, "C12": {"Vzz_1e21_V_per_m2": 2.98, "asymmetry": 0.13}, "C13": {"Vzz_1e21_V_per_m2": 2.95, "asymmetry": 0.14}, "C14": {"Vzz_1e21_V_per_m2": 5.93, "asymmetry": 0.27}, "C15": {"Vzz_1e21_V_per_m2": 3.02, "asymmetry": 0.09}, "C16": {"Vzz_1e21_V_per_m2": 2.91, "asymmetry": 0.22}, "H1": {"Vzz_1e21_V_per_m2": 2.52, "asymmetry": 0.07, "isotope": "2H", "quadrupole_coupling_size_MHz": 0.174, "highest_NQR_line_MHz": 0.134}, "H2": {"Vzz_1e21_V_per_m2": 2.85, "asymmetry": 0.07, "isotope": "2H", "quadrupole_coupling_size_MHz": 0.197, "highest_NQR_line_MHz": 0.151}, "H3": {"Vzz_1e21_V_per_m2": 2.84, "asymmetry": 0.06, "isotope": "2H", "quadrupole_coupling_size_MHz": 0.197, "highest_NQR_line_MHz": 0.151}, "H4": {"Vzz_1e21_V_per_m2": 2.88, "asymmetry": 0.05, "isotope": "2H", "quadrupole_coupling_size_MHz": 0.199, "highest_NQR_line_MHz": 0.152}, "H5": {"Vzz_1e21_V_per_m2": 2.84, "asymmetry": 0.06, "isotope": "2H", "quadrupole_coupling_size_MHz": 0.196, "highest_NQR_line_MHz": 0.15}, "H6": {"Vzz_1e21_V_per_m2": 2.56, "asymmetry": 0.08, "isotope": "2H", "quadrupole_coupling_size_MHz": 0.177, "highest_NQR_line_MHz": 0.136}, "H7": {"Vzz_1e21_V_per_m2": 2.53, "asymmetry": 0.07, "isotope": "2H", "quadrupole_coupling_size_MHz": 0.175, "highest_NQR_line_MHz": 0.134}, "H8": {"Vzz_1e21_V_per_m2": 2.67, "asymmetry": 0.07, "isotope": "2H", "quadrupole_coupling_size_MHz": 0.184, "highest_NQR_line_MHz": 0.141}, "H9": {"Vzz_1e21_V_per_m2": 2.94, "asymmetry": 0.06, "isotope": "2H", "quadrupole_coupling_size_MHz": 0.203, "highest_NQR_line_MHz": 0.155}, "H10": {"Vzz_1e21_V_per_m2": 2.66, "asymmetry": 0.07, "isotope": "2H", "quadrupole_coupling_size_MHz": 0.184, "highest_NQR_line_MHz": 0.141}, "H11": {"Vzz_1e21_V_per_m2": 2.89, "asymmetry": 0.05, "isotope": "2H", "quadrupole_coupling_size_MHz": 0.2, "highest_NQR_line_MHz": 0.152}, "H12": {"Vzz_1e21_V_per_m2": 2.66, "asymmetry": 0.09, "isotope": "2H", "quadrupole_coupling_size_MHz": 0.184, "highest_NQR_line_MHz": 0.142}, "H13": {"Vzz_1e21_V_per_m2": 2.6, "asymmetry": 0.1, "isotope": "2H", "quadrupole_coupling_size_MHz": 0.18, "highest_NQR_line_MHz": 0.139}, "H14": {"Vzz_1e21_V_per_m2": 2.86, "asymmetry": 0.08, "isotope": "2H", "quadrupole_coupling_size_MHz": 0.198, "highest_NQR_line_MHz": 0.153}, "H15": {"Vzz_1e21_V_per_m2": 1.95, "asymmetry": 0.0, "isotope": "2H", "quadrupole_coupling_size_MHz": 0.135, "highest_NQR_line_MHz": 0.101}, "H16": {"Vzz_1e21_V_per_m2": 2.88, "asymmetry": 0.07, "isotope": "2H", "quadrupole_coupling_size_MHz": 0.199, "highest_NQR_line_MHz": 0.152}, "H17": {"Vzz_1e21_V_per_m2": 2.91, "asymmetry": 0.05, "isotope": "2H", "quadrupole_coupling_size_MHz": 0.201, "highest_NQR_line_MHz": 0.154}, "H18": {"Vzz_1e21_V_per_m2": 2.67, "asymmetry": 0.08, "isotope": "2H", "quadrupole_coupling_size_MHz": 0.185, "highest_NQR_line_MHz": 0.142}, "H19": {"Vzz_1e21_V_per_m2": 2.58, "asymmetry": 0.08, "isotope": "2H", "quadrupole_coupling_size_MHz": 0.178, "highest_NQR_line_MHz": 0.137}, "N": {"Vzz_1e21_V_per_m2": -3.23, "asymmetry": 0.1, "isotope": "14N", "quadrupole_coupling_size_MHz": 1.6, "highest_NQR_line_MHz": 1.24}, "Cl": {"Vzz_1e21_V_per_m2": 2.94, "asymmetry": 0.21, "Vzz_axis": "towards a neighbouring H", "isotope": "35Cl", "quadrupole_coupling_size_MHz": 5.8, "highest_NQR_line_MHz": 2.92}, "F": {"Vzz_1e21_V_per_m2": 28.3, "asymmetry": 0.01}}}, "structure": {"cell": {"a": 6.679, "b": 9.887, "c": 11.835, "alpha": 111.94, "beta": 90.13, "gamma": 104.13}, "sites": [["C", "2i", 0.0131, 0.1487, 0.3885], ["C", "2i", 0.0419, 0.0739, 0.2668], ["C", "2i", 0.0818, 0.332, 0.9536], ["C", "2i", 0.1073, 0.2596, 0.0312], ["C", "2i", 0.1105, 0.232, 0.6135], ["C", "2i", 0.147, 0.1563, 0.4827], ["C", "2i", 0.2059, 0.0072, 0.239], ["C", "2i", 0.2124, 0.4547, 0.8085], ["C", "2i", 0.2367, 0.4908, 0.6125], ["C", "2i", 0.2366, 0.3623, 0.881], ["C", "2i", 0.2856, 0.2116, 0.0331], ["C", "2i", 0.31, 0.0879, 0.4536], ["C", "2i", 0.34, 0.014, 0.3321], ["C", "2i", 0.3854, 0.6455, 0.6681], ["C", "2i", 0.4166, 0.315, 0.8841], ["C", "2i", 0.4383, 0.2377, 0.9583], ["H", "2i", 0.0469, 0.7547, 0.3789], ["H", "2i", 0.0594, 0.6334, 0.0506], ["H", "2i", -0.0114, 0.2415, 0.0904], ["H", "2i", 0.0647, 0.9335, 0.8057], ["H", "2i", 0.1148, 0.7993, 0.5886], ["H", "2i", 0.0556, 0.4695, 0.8074], ["H", "2i", 0.0757, 0.4972, 0.6103], ["H", "2i", 0.1369, 0.1676, 0.6667], ["H", "2i", 0.2275, 0.9485, 0.1442], ["H", "2i", 0.2719, 0.4369, 0.5188], ["H", "2i", 0.3074, 0.1557, 0.0935], ["H", "2i", 0.3229, 0.5658, 0.8484], ["H", "2i", 0.4034, 0.6943, 0.5987], ["H", "2i", 0.415, 0.0951, 0.5269], ["H", "2i", 0.4095, 0.382, 0.6732], ["H", "2i", 0.4674, 0.9615, 0.3095], ["H", "2i", 0.4224, 0.7997, 0.0398], ["H", "2i", 0.4601, 0.6604, 0.1709], ["H", "2i", 0.4632, 0.3572, 0.299], ["N", "2i", 0.2534, 0.3886, 0.6771], ["Cl", "2i", 0.2938, 0.5946, 0.3499], ["F", "2i", 0.3065, 0.7426, 0.7679]], "relaxed_in": "r²SCAN+rVV10", "starting_structure": "a measured one from the Crystallography Open Database"}, "ground_state": {"method": "r²SCAN+rVV10", "program": "dft", "energy_above_hull_meV_per_atom": 161, "magnetic_order": "none"}, "notes_on_the_results": {"notes": ["By Löwdin's projections, Cl's p orbital along the axis of Vzz holds 1.84 electrons, and the two across it 1.94 each on average. These counts move charge from anions to cations, so they compare only between sites with like neighbours, and to about 0.03 electron. In our tests an imbalance of under 0.2 electron followed the gradient poorly.", "The remaining notes are on the crystal's structure and ground state.", "Its volume ends 8% smaller than in the measured structure from which it began. The calculation leaves out thermal and zero-point expansion."]}, "run_times": {"this_property": ["r²SCAN+rVV10 single point with electric field gradients (76 atoms, 72 k-points): 32 s on 16 vCPUs (Intel Xeon).", "r²SCAN+rVV10 single point (76 atoms, 72 k-points): 73 s on 16 vCPUs (Intel Xeon).", "Together these used 28 vCPU-minutes."]}}